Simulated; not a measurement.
{"formula": "Ba3PbO4", "space_group": "C2/m", "property": "refractive index and optical absorption", "method": {"name": "r²SCAN by independent particles, moved to HSE06's gap, without excitons, local fields, phonons or spin–orbit coupling", "program": "dft", "known_error": "In our tests on 54 crystals with direct gaps over 1.2 eV, it missed the refractive index measured below the gap by 3% on average, while Abbe numbers were about a quarter too high, and absorption near the edge was often only half the measured."}, "notes": ["If p, d or f levels of Pb form a band edge, spin–orbit coupling mixes them, which can brighten a weak or forbidden transition, though not one that parity forbids.", "The onsets share the error of HSE06's gap. In our tests on 150 semiconductors to which it gave 1 to 4 eV, HSE06 missed the measured gap by 0.3 eV on average, and was up to about 1 eV too narrow in ionic ones.", "Coordinates of k are in the reciprocal axes of the conventional cell.", "The remaining notes are on the crystal's structure and ground state.", "The gap in r²SCAN is typically 20 to 30% too narrow, by our tests."], "caution": "Some of these results are doubtful; see the notes after them.", "structure": {"cell": {"a": 7.734, "b": 7.871, "c": 10.942, "beta": 90.01}, "sites": [["Ba", "4g", 0, 0.248, 0], ["Ba", "4h", 0, 0.2489, 0.5], ["Ba", "4i", 0.2481, 0, 0.7475], ["Pb", "4i", 0.242, 0, 0.2626], ["O", "4i", 0.2476, 0, 0.4878], ["O", "4i", 0.2469, 0, 0.9755], ["O", "8j", 0.047, 0.2042, 0.2565]], "relaxed_in": "r²SCAN", "starting_structure": "a calculated one from the Alexandria database"}, "values": {"refractive_index_at_long_wavelengths": 2.1, "electronic_permittivity": 4.39, "refractive_index_at_589_nm": 2.18, "refractive_index_at_589_nm_by_polarisation": {"along b": 2.17, "along a": 2.17, "along c": 2.2}, "birefringence_at_long_wavelengths": 0.027, "birefringence_at_589_nm": 0.032, "abbe_number": 18, "onset_of_direct_absorption_at_1_per_μm_eV": 4.0, "onset_above_band_gap_eV": 0.9, "onset_of_direct_absorption_at_10_per_μm_eV": 4.12, "direct_absorption_at_589_nm_per_μm": 0, "efficiency_of_an_ideal_solar_cell_0.5_μm_thick_by_direct_absorption_percent": 0.0}, "ground_state": {"method": "r²SCAN", "program": "dft", "energy_above_hull_meV_per_atom": 16, "magnetic_order": "none"}, "notes_on_the_results": {"notes": ["Every transition is moved up by 0.70 eV, which makes the least direct gap 3.86 eV, as in HSE06. The band gap in HSE06 is 3.11 eV, and without phonons nothing is absorbed between the two.", "The transition across r²SCAN's least direct gap, at the zone-boundary point k = (0, 0, 0.5), is forbidden or nearly so: its Kane energy 2|p|²/m is under 0.01 eV. The first transition at that point whose mean Kane energy is 1 eV or more lies 0.83 eV higher.", "The polarisations' onsets lie close together: their spread, from where one reaches 1 per μm to where all do, is 0.05 eV.", "Up to 11 eV, the mean ε₂, smoothed by 0.1 eV, has peaks of 5.0 at 4.5 eV, 4.8 at 5.4 eV and 4.0 at 9.2 eV.", "Sunlight (AM1.5G) offers 1.3 mA/cm² above the band gap of 3.11 eV, of which a film 500 nm thick on a mirror, with no reflection at its front, absorbs 0.0 by direct transitions. With only the radiative loss of a perfect absorber with that gap, a film's efficiency would be 0.0%. With so indirect a gap a real film also absorbs with a phonon's help, as silicon does, and could be far more efficient.", "Spin–orbit coupling, which is left out, narrows the least direct gap by 0.40 eV, and may move the onsets by as much. A solar cell's efficiency could be far from this one.", "The remaining notes are on the crystal's structure and ground state.", "Another structure of this formula, one from our own calculations in space group R3m, lies 14 meV per atom below the crystal."]}, "run_times": {"this_property": ["HSE06 single point with band energies (16 atoms, 30 k-points, bands at 4 k-points): 33 s on 16 vCPUs (Intel Xeon).", "r²SCAN single point with independent-particle optics (16 atoms, 75 k-points, 162 bands, k·p interpolation between the k-points): 2.1 min on 4 vCPUs (Intel Xeon).", "r²SCAN single point with independent-particle optics (16 atoms, 75 k-points, 1 k-point for the optics, 60 empty bands): 57 s on 4 vCPUs (Intel Xeon).", "Together these used 21 vCPU-minutes."]}}